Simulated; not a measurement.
{"formula": "La6Co2Cu", "space_group": "Immm", "property": "orbital make-up of the electronic states", "method": {"name": "r²SCAN, with Löwdin's projections of the states", "program": "our DFT code", "known_error": "In our tests on 61 crystals, our DFT code and VASP agreed within 0.05 eV on a centre and 1 point on a share nine times in ten, but another choice of orbitals often changes a share by 10 to 60% of itself, and typically moves a centre by 0.1 eV, or by 0.3 for an early metal's d and 0.7 for a metal's p."}, "notes": ["Our DFT code projects the states on free atoms' orbitals, made orthogonal by Löwdin's method, and our own script averages over energy, so counts and shares are approximate.", "A shell's centre is the mean energy of the middle 80% of its filled states, over all its element's atoms, and its marks are the means around their 10% and 90% points. Its count includes its share of the bonds, so a formally empty shell has one too.", "Energies are from the Fermi level, and states are counted down to −12 eV, or −17 for La 5d. A shell may have gaps between its marks, so its centre is a mean and needn't be a level. Weight in a distant band can pull a mark far out, and the centre too.", "Densities of states are of both spins, and are converged to about 5%, except beside narrow peaks and in dips. Those at the Fermi level are averaged over about 0.1 eV, so beside a steep edge they take in its tail.", "The rest of the states lies in shells that aren't named, such as most elements' outer s, or in no orbital, as between the atoms. Most metals' empty p shells aren't projected on, so their neighbours' counts and shares take in part of that weight.", "The d shell of La is wide enough to take in part of the neighbours' states, so its weight in the filled states and at the Fermi level can be too high.", "The f shell of La is empty in the free atom, so its count is mixed in from other states, and its weight in the filled states and at the Fermi level depends much on the projection.", "The remaining notes are on the crystal's structure and ground state.", "r²SCAN puts the magnetic metals Cr, Fe and Co too low in energy beside many of their compounds, so one that has been made can seem unstable, most of all where that element is among its competing phases."], "structure": {"cell": {"a": 9.307, "b": 10.183, "c": 10.425}, "sites": [["La", "8l", 0, 0.3006, 0.2067], ["La", "8m", 0.1945, 0, 0.1649], ["La", "8n", 0.3078, 0.3288, 0], ["Co", "4g", 0, 0.1735, 0], ["Co", "4i", 0, 0, 0.3572], ["Cu", "2b", 0, 0.5, 0.5], ["Cu", "2d", 0.5, 0, 0.5]], "relaxed_in": "r²SCAN", "starting_structure": "a calculated one from the Alexandria database"}, "values": {"filled_shells": {"La 5d": {"electrons_per_atom": 2.4, "centre_eV": -1.5, "lower_mark_eV": -3.0, "upper_mark_eV": -0.3}, "La 4f": {"electrons_per_atom": 0.2, "centre_eV": -1.27, "lower_mark_eV": -2.5, "upper_mark_eV": -0.3}, "Co 3d": {"electrons_per_atom": 7.9, "centre_eV": -1.62, "lower_mark_eV": -2.2, "upper_mark_eV": -0.8}, "Cu 3d": {"electrons_per_atom": 9.7, "centre_eV": -2.86, "lower_mark_eV": -3.3, "upper_mark_eV": -2.4}}, "states_at_the_fermi_level_per_eV_per_atom": 0.79, "mean_states_per_eV_per_atom_in_ranges_from_the_fermi_level": {"−1.5 to 0 eV": 1.21, "−0.3 to 0 eV": 0.78, "0 to 0.3 eV": 0.77, "0 to 1.5 eV": 1.27}, "shares_at_the_fermi_level_percent": {"La 5d": 66, "Co 3d": 12, "La 4f": 7, "Cu 3d": 1, "the rest": 15}, "states_at_the_fermi_level_per_eV_per_atom_of_its_element": {"La 5d": 0.78, "La 4f": 0.078, "Co 3d": 0.42, "Cu 3d": 0.076}}, "ground_state": {"method": "r²SCAN", "program": "our DFT code", "energy_above_hull_meV_per_atom": 52, "magnetic_order": "none"}, "notes_on_the_results": {"notes": ["Within 1.5 eV of the Fermi level the density of states, per eV and atom and averaged over about 0.1 eV, is highest (2.17) at the lower end of that range. Within 1.5 eV of the Fermi level it is lowest (0.71) at +0.25 eV."]}, "run_times": {"this_property": ["Our DFT code, r²SCAN single point with density of states (18 atoms, 5×5×5 k-mesh, 10×10×10 k-mesh for the density of states): 2.8 min on 16 vCPUs (Intel Xeon)."]}}